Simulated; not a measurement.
{"formula": "AlTeS3", "space_group": "P2_1/c", "property": "Bader charges", "method": {"name": "r²SCAN+rVV10, with Bader's analysis of the density", "program": "our DFT code", "known_error": "In our tests on over 100 crystals, our DFT code's and VASP's mean charges of an element differed by 0.01 e in the median, and by about 0.3 e at most, in perchlorates, where our DFT code's match a calculation with all the electrons."}, "notes": ["Sites are numbered by element in the order of the structure's list, and are given only where an element's atoms differ by 0.05 e or more.", "A Bader charge is not an oxidation state: in a salt it's usually smaller, and in an alloy it also counts how the atoms share the space.", "Our own script averages the atoms' charges, and gives any maximum of the density on a bond between two like atoms of a non-metal or metalloid to those atoms.", "The values leave out spin–orbit coupling."], "caution": "The crystal's structure or ground state is in some doubt; see the notes after the results.", "structure": {"cell": {"a": 6.879, "b": 11.787, "c": 6.838, "beta": 115.53}, "sites": [["Al", "4e", 0.0996, 0.2252, 0.4592], ["Te", "4e", 0.2455, 0.5145, 0.6794], ["S", "4e", 0.1209, 0.7399, 0.8814], ["S", "4e", 0.2486, 0.0487, 0.5126], ["S", "4e", 0.381, 0.1494, 0.0758]], "relaxed_in": "r²SCAN+rVV10", "starting_structure": "a calculated one from the Alexandria database"}, "values": {"mean_charges_e": {"Al": 2.34, "Te": 0.97, "S": -1.1}, "charges_of_unlike_sites_e": {"S1": -1.45, "S2": -0.91, "S3": -0.95}, "mean_basin_volumes_Å3": {"Al": 5.1, "Te": 26.9, "S": 31.0}}, "ground_state": {"method": "r²SCAN+rVV10", "program": "our DFT code", "energy_above_hull_meV_per_atom": 67, "magnetic_order": "none"}, "notes_on_the_results": {"notes": ["The remaining notes are on the crystal's structure and ground state.", "In r²SCAN+rVV10, a gap as narrow as this crystal's is often half the real one, or less."]}, "run_times": {"this_property": ["Our DFT code, r²SCAN+rVV10 single point with Bader charges (20 atoms, 90 k-points): 19 s on 16 vCPUs (AMD EPYC)."]}}